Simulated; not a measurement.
{"formula": "Ti6SiN4", "space_group": "Cmcm", "property": "relaxed structure and formation energy", "method": {"name": "r²SCAN", "program": "dft", "known_error": "On compounds other than oxides and halides in our tests, it missed measured formation enthalpies by 0.06 eV per atom and volumes by 1.6% on average. Its competing phases and elements may have used any of our builds. Put on one zero, their energies agreed within 0.13 meV per atom in nine of ten, but about one magnetic run in fifty ended in another state."}, "notes": ["A learned potential took the relaxation's first steps, and DFT finished it. No distortion of lower symmetry was looked for, except any that an order of spins or orbitals brings, so the crystal may be unstable against one.", "The hull is built from a list of measured and predicted phases of these elements, in the same method. Most of those were relaxed by a learned potential and then loosely by DFT, which in a few left the potential's cell as it was.", "In our tests the cohesive energies of 22 transition metals missed by 0.4 eV per atom on average, and a compound carries its elements' errors in proportion.", "The states at the Fermi level are averaged over about 0.1 eV.", "A label such as Ti1 counts that element's sites, in the structure's order.", "The formation energy is relative to ω-Ti (lower in r²SCAN than its usual form), diamond Si and N₂ molecules.", "Our list of phases has no other structure of this formula, so none was compared."], "values": {"formation_energy_eV_per_atom": -1.618, "energy_above_hull_meV_per_atom": 35, "cohesive_energy_eV_per_atom": 6.34, "band_gap_eV": 0.0, "states_at_fermi_level_per_eV_per_atom": 0.54, "unenhanced_sommerfeld_coefficient_mJ_per_K2_per_mol_of_atoms": 1.28, "density_g_per_cm3": 5.05, "volume_Å3_per_atom": 11.09, "magnetic_order": "none", "dimensions_of_bonding": 3, "is_polar": false, "nearest_neighbours_Å": {"Ti–N": 2.01, "Ti–Si": 2.48}, "neighbours": {"Ti1": "6 N (2 at 2.11 and 4 at 2.16 Å) and 12 Ti at 2.84 to 3.08 Å [TiN₆ octahedron]", "Ti2": "2 N at 2.09 Å (151° apart), 2 Si at 2.48 Å and 10 Ti (4 at 2.86, 2 at 3.08 and 4 at 3.17 Å) [1 more Si at 3.10 Å]", "Ti3": "5 N (1 at 2.07, 2 at 2.14 and 2 at 2.19 Å), 12 Ti at 2.86 to 3.17 Å and 1 Si at 2.87 Å", "Ti4": "3 N (1 at 2.01 and 2 at 2.07 Å), 2 Si at 2.54 Å and 10 Ti at 2.84 to 3.15 Å", "Si": "8 Ti (2 at 2.48, 4 at 2.54 and 2 at 2.87 Å)", "N1": "6 Ti at 2.07 to 2.14 Å", "N2": "6 Ti at 2.01 to 2.19 Å"}, "shortest_distances_of_other_pairs_Å": {"Si–Si": 3.08}, "lowest_mixture_of_other_formulas": [{"formula": "Ti6N5", "space_group": "C2/m", "share_of_atoms": 0.667, "formation_energy_eV_per_atom": -1.854, "structure_is_from": "Alexandria"}, {"formula": "Ti5Si3N", "space_group": "P6_3/mcm", "share_of_atoms": 0.273, "formation_energy_eV_per_atom": -1.096, "structure_is_by_analogy": true}, {"formula": "TiN", "space_group": "Fm-3m", "share_of_atoms": 0.061, "formation_energy_eV_per_atom": -1.943, "structure_is_from": "the Materials Project"}], "energy_above_that_mixture_meV_per_atom": 35}, "structure": {"cell": {"a": 3.082, "b": 10.076, "c": 15.72}, "sites": [["Ti", "4a", 0, 0, 0], ["Ti", "4c", 0, 0.1411, 0.25], ["Ti", "8f", 0, 0.2768, 0.5818], ["Ti", "8f", 0, 0.4596, 0.1499], ["Si", "4c", 0, 0.8338, 0.25], ["N", "8f", 0, 0.0893, 0.1212], ["N", "8f", 0, 0.3616, 0.0384]], "relaxed_in": "r²SCAN", "before_relaxation": {"source": "a calculated one from the Alexandria database", "space_group": "Cmcm", "cell": {"a": 3.085, "b": 10.151, "c": 15.82}, "sites": [["Ti", "4a", 0, 0, 0], ["Ti", "4c", 0, 0.1403, 0.25], ["Ti", "8f", 0, 0.2776, 0.5808], ["Ti", "8f", 0, 0.4599, 0.1491], ["Si", "4c", 0, 0.8351, 0.25], ["N", "8f", 0, 0.0902, 0.1216], ["N", "8f", 0, 0.3612, 0.0388]]}}, "notes_on_the_results": {"notes": ["Through its 2 to 6 N, each Ti shares edges with 0 to 12 Ti, and corners with 6 to 10 Ti (Ti–N–Ti 87 to 178°). That count leaves out Si.", "The relaxed crystal is itself among the listed phases, one from Alexandria.", "No lower state came from starting with parallel or opposed spins."]}, "run_times": {"relaxation_and_ground_state": ["The learned potential PET-MAD, first guess at the structure, which DFT may not use (22 atoms): 16 s on 4 vCPUs (Intel Xeon).", "r²SCAN single point, 2 runs (22 atoms): 20 s (160 k-points, light settings) and 27 s (48 k-points, spin-polarised) on 4 vCPUs (AMD EPYC).", "r²SCAN single point, 10 runs: from 12 s (22 atoms, 160 k-points, spin-polarised, light settings) to 61 s (44 atoms, 80 k-points, spin-polarised, light settings) on 16 vCPUs, summing to 3.7 min.", "r²SCAN relaxation (22 atoms, 160 k-points, 6 steps): 17 s on 16 vCPUs (AMD EPYC).", "r²SCAN single point with band energies (22 atoms, 216 k-points, bands at 188 k-points): 21 s on 16 vCPUs (AMD EPYC).", "Together these used 73 vCPU-minutes."]}}